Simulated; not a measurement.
{"material": "amorphous SiO₂/largely crystalline HfO₂ with an oxide layer of 75% Tc and 25% Te", "family": "dipole layers between amorphous silica and largely crystalline hafnia", "design": {"dopant": "Te", "codopant": "Tc", "share": 75}, "added_cations_1e14_per_cm2": {"Tc": 5.44, "Te": 1.81}, "method": "Learned potentials made this structure. NEP89 quenched the two films, and PET-MAD relaxed them, and then, with every mass set to 25 u, melted the middle of the stack at 5000 K, held it at 3200 K for 4.5 ps, cooled it to 1400 K in 9 ps and then to 100 K, and relaxed it. r²SCAN at 500 eV (PAW, Γ point, dipole correction) then relaxed it for up to 12 steps, towards 0.12 eV/Å. Atoms tagged 0 stayed where the potentials put them, and those tagged 2 moved as one body. The undoped stacks' and crystalline oxides' values were calculated beforehand in the DFT code, with the same PAW files. A threshold shift is the vacuum step of a blank, which is the same stack with a layer of HfO₂, less this stack's. In trials with Tc alone, no chain of bonds joined the silica to the hafnia in 8 of 11 cells. The shift of such a cell is that of two separate faces with the oxide between them, and not of a bonded gate stack.", "check_against_measurements": "This method missed its check: for six elements, differences between mean shifts were 0.32 V off, where 0.25 was allowed and predicting no change gives 0.44. That supports a large change's direction, and not its size. The other quantities are unchecked. No measured shift was compared for Tc. No measured shift was compared for Te.", "limits": "There is no silicon channel, gate metal or fixed charge, and the layer was put at the interface by hand. The potentials have no explicit long-range electrostatics. PET-MAD's energies favour large dipoles more than r²SCAN's do, so it probably exaggerates differences between layers. The slab's free faces can set its gap. The melt's height is fixed by an assumed volume for each oxide, which the added thickness mostly repeats.", "note": "This is one small glass. Its step scatters from glass to glass by 0.6 to 1.2 V, depending on the layer, so only the mean of many is a prediction. A state's shares are as the DFT code divides it among the atoms, and another division would give other shares.", "zero_of_the_shifts": "The blank only adds HfO₂ to HfO₂, which should shift nothing, yet its vacuum step lies 0.26 ± 0.05 V from that of the stack with no layer, for an unknown cause. So the zero of these shifts is unsure by about that much, and those from the blank were mostly more negative than the measured ones.", "r2SCAN": {"vacuum_step_hafnia_less_silica_eV": -3.072, "slab_gap_eV": 1.326, "highest_filled_state_shares": {"O": 0.96, "Si": 0.04, "Hf": 0.0, "Tc": 0.0, "Te": 0.0}, "lowest_empty_state_shares": {"O": 0.49, "Si": 0.01, "Hf": 0.01, "Tc": 0.48, "Te": 0.01}, "threshold_shift_V": 1.721, "largest_force_left_eV_per_angstrom": 0.399, "dopants": {"Tc": {"effective_coordination_number": 3.89, "oxygen_bond_angstrom": 1.713, "share_of_its_oxygens_on_Si": 0.12, "share_of_its_oxygens_on_Hf": 0.25}, "Te": {"effective_coordination_number": 3.0, "oxygen_bond_angstrom": 1.888, "share_of_its_oxygens_on_Si": 0.0, "share_of_its_oxygens_on_Hf": 1.0}}, "Si_O_Si_bridges": 47, "oxygens_on_one_Si": 3, "O_O_bonds": 0}, "structure_from_the_learned_potentials": {"cell_angstrom": [10.5, 10.5, 32.0], "elements": "O O O O Si O O Si O Si O Si O O O O O Si Si O O Si Si Si O Si O O O Si O O O Si Si O O O Si O Si O O Si O Si O O Si O O O O O Si O O O O O O Si O Si Si O O O Si O O Si O O Hf O O O O O Hf O Hf Hf O O O Hf Hf O Hf Hf O O Hf Hf O O O O O O O O O Hf O O Hf Hf O O O O O O O Hf O O O Hf Hf Hf O Hf Hf O O O Hf O O O Hf O O O Hf O Hf O Hf O Tc O O O O O O O O O Tc O Tc Tc Te O O Tc Tc O O O O O O O Te O O O O O O", "tags": "111010101100111010101010011111110101000001110000000000011001110011110001112212122212112122222111111122121221212212112121112111222212211221112122111111111111111111111111111111111", "positions_angstrom": [[2.322, 5.639, 11.503], [7.682, 8.407, 9.716], [9.738, 2.701, 12.146], [5.884, 2.443, 5.676], [10.048, 1.658, 10.958], [0.564, 1.267, 5.591], [7.274, 1.859, 12.567], [8.22, 1.629, 8.476], [8.585, 6.024, 9.687], [3.837, 5.231, 10.778], [4.979, 0.571, 7.441], [3.121, 4.092, 7.859], [6.637, 9.742, 11.822], [0.401, 9.351, 9.771], [1.035, 8.083, 11.969], [8.508, 2.124, 5.436], [9.112, 9.027, 11.822], [9.2, 8.319, 6.053], [1.398, 8.226, 9.152], [8.0, 7.351, 5.447], [5.672, 1.249, 9.793], [5.835, 0.018, 8.694], [7.666, 8.564, 11.33], [1.862, 1.843, 8.953], [3.276, 1.653, 5.807], [4.294, 7.797, 9.256], [8.653, 1.675, 10.057], [3.215, 4.942, 9.222], [10.088, 5.874, 11.824], [1.001, 6.533, 11.302], [7.835, 4.454, 11.803], [0.842, 6.805, 9.698], [7.012, 6.582, 7.724], [8.529, 5.847, 11.315], [3.934, 6.487, 6.346], [2.894, 8.48, 9.704], [9.583, 1.3, 7.673], [5.411, 6.386, 5.651], [4.66, 1.943, 6.626], [0.157, 7.94, 5.404], [6.974, 6.236, 6.123], [0.208, 0.392, 11.761], [3.101, 1.614, 9.958], [8.27, 3.141, 12.628], [1.915, 0.639, 7.861], [9.534, 1.0, 6.069], [1.792, 3.168, 7.991], [2.84, 7.321, 5.486], [8.152, 7.243, 8.684], [7.395, 0.229, 8.288], [2.162, 9.77, 5.6], [4.149, 7.168, 7.787], [7.429, 4.682, 5.804], [3.195, 5.057, 6.571], [1.643, 8.293, 5.983], [7.258, 10.057, 20.797], [4.69, 6.635, 10.305], [9.048, 9.944, 5.802], [7.467, 2.858, 7.718], [7.563, 7.042, 11.914], [4.542, 3.643, 10.821], [6.176, 0.655, 12.526], [4.41, 3.12, 7.715], [1.981, 0.748, 6.216], [4.502, 2.046, 10.632], [0.626, 2.132, 9.908], [5.315, 9.075, 9.147], [4.759, 1.269, 12.07], [7.337, 3.072, 6.11], [9.196, 7.953, 7.656], [1.437, 8.235, 7.58], [0.126, 9.318, 11.379], [7.138, 1.96, 19.379], [1.939, 0.317, 21.063], [2.184, 0.528, 26.168], [0.432, 6.927, 26.592], [5.934, 0.235, 14.101], [2.188, 9.775, 24.584], [7.203, 8.534, 22.907], [5.685, 9.782, 24.581], [9.183, 0.529, 26.166], [5.685, 7.255, 24.781], [9.004, 9.565, 22.316], [5.684, 0.532, 26.165], [9.691, 1.46, 15.708], [7.045, 5.721, 22.627], [5.684, 2.005, 24.775], [0.398, 0.266, 19.855], [7.436, 8.369, 25.064], [7.435, 4.486, 26.537], [5.684, 5.781, 26.169], [0.436, 3.114, 25.066], [3.936, 4.486, 26.541], [9.671, 6.615, 21.876], [0.481, 7.187, 20.485], [3.606, 1.67, 21.066], [2.944, 1.271, 18.897], [9.957, 9.003, 20.4], [6.658, 4.34, 20.534], [3.817, 3.17, 22.833], [0.434, 4.484, 26.538], [9.185, 7.25, 24.772], [1.968, 2.965, 20.983], [7.438, 6.929, 26.591], [4.296, 5.598, 22.208], [7.435, 3.119, 25.064], [2.184, 7.247, 24.778], [7.584, 3.283, 22.923], [3.933, 8.367, 25.068], [0.465, 3.774, 19.738], [7.435, 9.737, 26.539], [0.433, 9.734, 26.535], [8.296, 7.858, 18.459], [2.185, 1.998, 24.777], [5.735, 0.058, 16.938], [3.806, 0.502, 22.743], [3.932, 6.927, 26.596], [5.658, 7.111, 22.319], [9.186, 2.001, 24.777], [9.914, 5.638, 19.09], [5.765, 1.902, 21.752], [9.047, 4.87, 22.511], [3.934, 3.118, 25.066], [2.256, 4.462, 22.378], [9.275, 3.589, 20.92], [2.373, 9.418, 22.444], [2.184, 5.778, 26.17], [5.684, 4.533, 24.582], [3.934, 1.678, 26.592], [3.936, 9.736, 26.541], [7.918, 1.96, 21.312], [7.433, 1.679, 26.59], [9.182, 9.778, 24.581], [1.941, 1.704, 16.36], [5.788, 10.441, 22.562], [9.185, 4.527, 24.58], [0.434, 1.676, 26.596], [5.81, 7.711, 20.43], [5.689, 4.038, 22.342], [4.199, 8.46, 22.95], [9.184, 5.78, 26.164], [4.444, 3.159, 19.86], [0.435, 8.364, 25.063], [2.187, 4.526, 24.585], [2.767, 2.444, 17.605], [9.606, 3.924, 16.902], [2.121, 8.343, 15.971], [9.566, 6.692, 16.367], [2.13, 8.016, 21.086], [0.039, 1.985, 19.015], [7.666, 0.619, 22.917], [8.484, 3.574, 14.21], [7.309, 2.436, 16.538], [7.395, 5.457, 17.57], [6.335, 9.75, 15.57], [4.29, 2.864, 16.993], [8.805, 6.364, 17.824], [2.128, 8.524, 17.626], [6.04, 9.337, 19.501], [1.086, 9.87, 18.09], [4.731, 10.241, 20.554], [4.322, 4.876, 14.073], [8.79, 2.856, 15.852], [4.578, 5.444, 12.399], [1.394, 5.37, 20.808], [1.886, 3.88, 18.143], [1.377, 7.174, 18.431], [3.646, 6.1, 15.031], [7.996, 9.564, 15.721], [5.644, 8.224, 15.524], [6.082, 3.473, 18.944], [5.826, 4.427, 14.725], [3.283, 3.545, 14.121], [9.613, 0.813, 21.374], [0.414, 3.928, 23.004], [0.401, 8.95, 22.97], [3.724, 8.742, 18.168]]}, "structure_after_r2SCAN": {"cell_angstrom": [10.5, 10.5, 32.0], "elements": "O O O O Si O O Si O Si O Si O O O O O Si Si O O Si Si Si O Si O O O Si O O O Si Si O O O Si O Si O O Si O Si O O Si O O O O O Si O O O O O O Si O Si Si O O O Si O O Si O O Hf O O O O O Hf O Hf Hf O O O Hf Hf O Hf Hf O O Hf Hf O O O O O O O O O Hf O O Hf Hf O O O O O O O Hf O O O Hf Hf Hf O Hf Hf O O O Hf O O O Hf O O O Hf O Hf O Hf O Tc O O O O O O O O O Tc O Tc Tc Te O O Tc Tc O O O O O O O Te O O O O O O", "tags": "111010101100111010101010011111110101000001110000000000011001110011110001112212122212112122222111111122121221212212112121112111222212211221112122111111111111111111111111111111111", "positions_angstrom": [[2.303, 5.643, 11.493], [7.675, 8.402, 9.714], [9.73, 2.701, 12.146], [5.884, 2.443, 5.676], [10.051, 1.648, 10.955], [0.564, 1.267, 5.591], [7.263, 1.829, 12.491], [8.22, 1.629, 8.476], [8.581, 6.022, 9.691], [3.811, 5.232, 10.771], [4.979, 0.571, 7.441], [3.121, 4.092, 7.859], [6.604, 9.714, 11.801], [0.391, 9.355, 9.774], [1.008, 8.082, 11.972], [8.508, 2.124, 5.436], [9.093, 9.051, 11.82], [9.2, 8.319, 6.053], [1.388, 8.231, 9.148], [8.0, 7.351, 5.447], [5.67, 1.249, 9.807], [5.835, 0.018, 8.694], [7.66, 8.557, 11.32], [1.862, 1.843, 8.953], [3.276, 1.653, 5.807], [4.287, 7.793, 9.258], [8.653, 1.668, 10.063], [3.211, 4.931, 9.226], [10.077, 5.869, 11.83], [0.982, 6.539, 11.297], [7.821, 4.461, 11.819], [0.818, 6.815, 9.698], [7.012, 6.582, 7.724], [8.527, 5.851, 11.312], [3.934, 6.487, 6.346], [2.883, 8.462, 9.72], [9.583, 1.3, 7.673], [5.411, 6.386, 5.651], [4.66, 1.943, 6.626], [0.157, 7.94, 5.404], [6.974, 6.236, 6.123], [0.207, 0.394, 11.778], [3.097, 1.623, 9.961], [8.242, 3.112, 12.571], [1.915, 0.639, 7.861], [9.534, 1.0, 6.069], [1.792, 3.168, 7.991], [2.84, 7.321, 5.486], [8.152, 7.243, 8.684], [7.395, 0.229, 8.288], [2.162, 9.77, 5.6], [4.149, 7.168, 7.787], [7.429, 4.682, 5.804], [3.195, 5.057, 6.571], [1.643, 8.293, 5.983], [6.746, 9.258, 20.281], [4.678, 6.627, 10.319], [9.048, 9.944, 5.802], [7.467, 2.858, 7.718], [7.567, 7.041, 11.921], [4.534, 3.648, 10.858], [6.157, 0.634, 12.474], [4.41, 3.12, 7.715], [1.981, 0.748, 6.216], [4.491, 2.05, 10.632], [0.629, 2.129, 9.914], [5.303, 9.078, 9.158], [4.731, 1.257, 12.072], [7.337, 3.072, 6.11], [9.196, 7.953, 7.656], [1.437, 8.235, 7.58], [0.112, 9.324, 11.378], [6.688, 1.216, 18.905], [1.406, -0.499, 20.649], [1.697, -0.262, 25.7], [-0.056, 6.137, 26.124], [6.009, 0.232, 14.083], [1.7, 8.985, 24.116], [6.704, 7.737, 22.428], [5.198, 8.992, 24.112], [8.696, -0.26, 25.698], [5.197, 6.465, 24.313], [8.528, 8.759, 21.821], [5.197, -0.258, 25.696], [9.325, 0.968, 15.174], [6.564, 4.913, 22.125], [5.197, 1.215, 24.306], [-0.051, -0.534, 19.323], [6.948, 7.579, 24.596], [6.948, 3.697, 26.069], [5.197, 4.992, 25.701], [-0.052, 2.325, 24.598], [3.448, 3.696, 26.072], [9.205, 5.844, 21.492], [0.022, 6.409, 20.095], [3.058, 0.845, 20.58], [2.194, 0.342, 18.424], [9.498, 8.202, 19.923], [5.936, 3.558, 20.016], [3.31, 2.36, 22.333], [-0.053, 3.695, 26.069], [8.698, 6.46, 24.303], [1.448, 2.164, 20.462], [6.95, 6.139, 26.123], [3.806, 4.794, 21.756], [6.948, 2.329, 24.595], [1.697, 6.458, 24.31], [7.106, 2.48, 22.441], [3.446, 7.577, 24.6], [-0.122, 3.025, 19.134], [6.947, 8.947, 26.071], [-0.054, 8.944, 26.066], [7.615, 7.158, 18.03], [1.697, 1.208, 24.308], [4.989, -0.433, 16.69], [3.32, -0.292, 22.284], [3.445, 6.138, 26.128], [5.162, 6.297, 21.832], [8.698, 1.211, 24.308], [9.3, 5.015, 18.75], [5.278, 1.115, 21.274], [8.566, 4.077, 22.042], [3.446, 2.328, 24.598], [1.722, 3.62, 21.858], [8.744, 2.838, 20.424], [1.894, 8.615, 21.994], [1.697, 4.988, 25.701], [5.196, 3.743, 24.114], [3.446, 0.888, 26.124], [3.448, 8.946, 26.073], [7.458, 1.15, 20.821], [6.946, 0.889, 26.121], [8.695, 8.988, 24.113], [1.351, 0.959, 15.884], [5.292, 9.653, 22.092], [8.698, 3.738, 24.112], [-0.053, 0.886, 26.127], [5.293, 6.922, 19.954], [5.196, 3.219, 21.885], [3.738, 7.67, 22.493], [8.697, 4.991, 25.695], [3.905, 2.081, 19.17], [-0.052, 7.574, 24.595], [1.699, 3.737, 24.117], [2.25, 1.576, 17.139], [9.32, 3.138, 16.959], [1.252, 7.334, 15.392], [9.047, 5.96, 16.027], [1.703, 7.163, 20.691], [-0.532, 1.18, 18.598], [7.18, -0.188, 22.423], [8.392, 3.446, 14.226], [6.989, 1.837, 16.146], [6.893, 4.652, 17.144], [6.04, 9.548, 15.45], [3.765, 1.921, 16.481], [8.211, 5.675, 17.45], [1.436, 7.667, 17.009], [5.51, 8.544, 19.025], [0.393, 9.008, 17.497], [4.207, 9.426, 20.087], [4.179, 4.591, 14.003], [8.518, 2.34, 15.646], [4.511, 5.447, 12.474], [0.83, 4.531, 20.313], [1.485, 3.058, 17.72], [0.879, 6.366, 18.034], [3.723, 5.687, 15.233], [7.574, 9.383, 16.121], [5.542, 8.034, 14.924], [5.54, 2.624, 18.422], [5.598, 3.78, 14.508], [2.939, 3.455, 13.795], [9.131, -0.01, 20.883], [-0.087, 3.084, 22.539], [-0.083, 8.147, 22.501], [3.05, 8.029, 17.354]]}, "run_times": ["melt and quench of 2 cells with the learned potential PET-MAD, 64 runs (177 atoms): 2,347 to 5,969 s each on 4 vCPUs (AMD EPYC, Intel Xeon).", "r²SCAN relaxation, 125 runs (177 atoms): 145 to 1,381 s each on 16 vCPUs (AMD EPYC, Intel Xeon).", "HSE06 single point, 3 runs (177 atoms): 746 to 1,164 s each on 16 vCPUs (AMD EPYC)."]}